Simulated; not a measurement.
{"formula": "Ba2PdScO6", "space_group": "Fm-3m", "property": "Bader charges", "method": {"name": "r²SCAN, with Bader's analysis of the density", "program": "our DFT code", "known_error": "In our tests on over 100 crystals, our DFT code's and VASP's mean charges of an element differed by 0.01 e in the median, and by about 0.3 e at most, in perchlorates, where our DFT code's match a calculation with all the electrons."}, "notes": ["A Bader charge is not an oxidation state: in a salt it's usually smaller, and in an alloy it also counts how the atoms share the space.", "Our own script averages the atoms' charges, and gives any maximum of the density on a bond between two like atoms of a non-metal or metalloid to those atoms.", "Electrons between the atoms, as in an electride, count as an atom's unless the density has a maximum there.", "The remaining notes are on the crystal's structure and ground state.", "Without a U, r²SCAN can turn an insulating oxide or halide with moments into a metal.", "r²SCAN can give a metal moments that are too large, or that the real one lacks, and can choose the wrong order."], "caution": "The crystal's structure or ground state is in some doubt; see the notes after the results.", "values": {"mean_charges_e": {"Ba": 1.59, "Pd": 1.63, "Sc": 2.07, "O": -1.14}, "mean_basin_volumes_Å3": {"Ba": 21.2, "Pd": 10.2, "Sc": 8.2, "O": 12.4}}, "structure": {"cell": {"a": 8.144}, "sites": [["Ba", "8c", 0.25, 0.25, 0.25], ["Pd", "4a", 0, 0, 0], ["Sc", "4b", 0.5, 0.5, 0.5], ["O", "24e", 0.2438, 0, 0]], "relaxed_in": "r²SCAN", "starting_structure": "a calculated one from the Alexandria database"}, "ground_state": {"method": "r²SCAN", "program": "our DFT code", "energy_above_hull_meV_per_atom": 8, "magnetic_order": "ferromagnetic"}, "notes_on_the_results": {"notes": ["The remaining notes are on the crystal's structure and ground state.", "The Pd ions lie on a symmetry axis and, by a rough count from the net moment, may have their d level partly filled. Uniform strains that split it led to no clearly lower state, but no run started from a Jahn–Teller distortion that alternates from ion to ion. So r²SCAN could have missed a gap that needs such a distortion, or an order of the orbitals or charges."]}, "run_times": {"this_property": ["Our DFT code, r²SCAN single point with Bader charges (10 atoms, 1,024 k-points, spin-polarised): 31 s on 4 vCPUs (AMD EPYC)."]}}